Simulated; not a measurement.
{"material": "amorphous Si₇₁Zr₂₀B₉ oxide", "nominal_atomic_percent": {"B": 3.05, "O": 66.16, "Si": 24.03, "Zr": 6.77}, "how_its_cells_were_made": "The learned potential PET-MAD-S 1.6 cooled 6 melts of about 100 atoms (starting temperature 4300 to 4500 K) at 120 K/ps, with its pressure corrected to DFT's, to 45% of their starting temperature, and then to 300 K in a few ps. VASP, in r²SCAN+rVV10 without spin, then relaxed each glass's atoms and volume at 0 K. Springs kept the hot anions from pairing. So fast a quench leaves more disorder than a real glass has, and the composition may really crystallise or unmix.", "cell": "Number 6 of 6. One cell's values scatter about the glass's.", "atoms_in_the_cell": {"B": 2, "O": 67, "Si": 25, "Zr": 7}, "structure": {"method": "A learned potential's quench, last relaxed in r²SCAN+rVV10 by our DFT code.", "cubic_cell_side_angstrom": 11.236, "positions_angstrom": {"B": [[3.59, 10.16, 7.0], [3.69, 8.44, 3.41]], "O": [[7.93, 0.01, 4.98], [3.34, 9.23, 4.43], [4.76, 9.73, 7.49], [6.67, 8.43, 0.82], [5.5, 1.33, 4.96], [7.35, 6.42, 5.72], [6.1, 4.69, 4.23], [10.3, 6.52, 10.4], [5.04, 8.06, 3.13], [2.49, 10.89, 2.46], [9.59, 3.97, 10.92], [7.59, 8.97, 3.19], [1.42, 2.91, 10.45], [7.85, 2.67, 8.77], [6.1, 4.07, 10.43], [1.64, 5.37, 0.1], [9.23, 3.53, 6.76], [3.68, 0.16, 6.27], [2.52, 6.97, 6.59], [2.38, 9.59, 7.15], [8.64, 5.18, 8.74], [5.86, 1.3, 7.63], [7.7, 2.6, 4.83], [8.96, 8.39, 5.91], [11.21, 4.55, 8.97], [7.79, 3.12, 1.33], [0.39, 7.85, 1.3], [5.46, 10.56, 3.5], [3.78, 3.96, 0.14], [3.57, 4.42, 3.39], [1.01, 3.9, 3.88], [3.37, 4.89, 8.07], [1.98, 3.12, 1.7], [6.32, 8.8, 5.37], [4.77, 5.83, 6.04], [2.93, 8.11, 2.31], [10.62, 7.92, 3.8], [4.66, 6.44, 10.86], [5.58, 9.03, 9.85], [0.3, 8.27, 6.25], [6.02, 1.32, 0.37], [9.81, 10.58, 10.03], [10.68, 1.95, 8.95], [1.2, 7.72, 8.71], [7.18, 1.05, 2.75], [4.05, 2.52, 9.1], [4.54, 7.22, 8.24], [2.49, 8.53, 11.09], [6.96, 8.21, 7.73], [8.44, 10.16, 0.96], [7.15, 0.3, 9.66], [9.33, 0.01, 7.13], [5.49, 5.26, 1.67], [9.11, 7.55, 1.65], [4.61, 10.08, 0.72], [5.39, 2.83, 2.47], [10.38, 3.1, 2.05], [2.86, 1.91, 3.94], [10.78, 5.65, 2.45], [10.43, 10.26, 4.9], [6.71, 4.3, 6.97], [10.07, 1.61, 5.13], [11.12, 10.58, 1.12], [9.41, 1.34, 0.33], [3.94, 2.79, 6.52], [9.72, 4.19, 4.33], [1.7, 2.87, 7.87]], "Si": [[9.8, 10.97, 0.34], [0.6, 3.04, 9.05], [9.47, 0.15, 5.54], [3.78, 6.21, 7.25], [5.13, 4.35, 2.97], [5.48, 8.53, 8.33], [10.39, 8.67, 5.22], [9.89, 5.09, 9.78], [2.39, 3.29, 3.26], [4.82, 1.43, 6.47], [7.44, 7.96, 6.2], [9.21, 2.99, 5.25], [2.19, 3.85, 0.28], [8.01, 8.69, 1.67], [10.83, 4.21, 3.16], [7.03, 1.19, 4.36], [6.11, 9.14, 3.82], [10.54, 7.23, 2.34], [9.33, 2.9, 0.85], [6.59, 2.1, 1.68], [8.09, 3.98, 7.81], [3.26, 3.27, 7.92], [5.06, 4.94, 0.07], [6.23, 5.26, 5.73], [1.59, 8.14, 7.21]], "Zr": [[9.06, 0.81, 8.88], [5.97, 2.18, 9.57], [3.62, 0.05, 3.98], [1.63, 9.58, 1.34], [4.47, 8.08, 0.74], [0.99, 7.03, 10.57], [6.36, 10.39, 11.13]]}}, "density": {"method": "The volume that VASP's r²SCAN+rVV10 gave after the learned potential's quench.", "known_error": "It was 4% from the measured density (root mean square) in 45 oxide glasses and dense films.", "g_per_cm3": 2.85}, "thermal_conductivity": {"method": "Calculated by the harmonic theory of Allen and Feldman, in r²SCAN+rVV10 without spin, by our plane-wave PAW DFT code. That relaxed the cell's atoms again at its volume, to 0.003 eV/Å, and found its force constants by perturbation theory, at 500 eV and Γ. They were interpolated to 4×4×4 wavevectors, with the long-ranged forces of the Born charges. A mode's diffusivity sums its couplings to the others by the heat flux, and we gave that sum's delta function a Gaussian's standard deviation of 1.4 meV, which is four spacings of the lower half of the modes. The modes have Bose–Einstein statistics, and the structure is frozen at every temperature. Anharmonicity, the long free paths of sound waves, any electrons' heat and a film's interfaces are left out.", "known_error": "It usually reads low, and it failed its check on films. For about 55 bulk oxide glasses at room temperature, it gave a median 0.8 of the measured value, and 0.65 to 1.1 for eight in ten. About a quarter of those were measured as diffusivities, which we multiplied by our own heat capacities. For 19 oxide and nitride films the median was 0.8 too, but that range was 0.5 to 1.6, and it predicted the changes between one laboratory's films no better than assuming none. In–Zn and In–Ga–Zn oxides read 0.45 to 0.75, and no oxide of Hf or Zr could be checked. Other temperatures are nearly unchecked, and the cold values can be much lower still, as Si₃N₄'s was at 100 K.", "cautions": ["Some of these results are doubtful; see the notes after them."], "at_300_k_w_per_m_k": 0.855, "along_x_y_and_z_at_300_k_w_per_m_k": [0.904, 0.844, 0.816], "by_temperature_w_per_m_k": {"100 K": 0.439, "150 K": 0.603, "200 K": 0.716, "250 K": 0.795, "300 K": 0.855, "400 K": 0.936, "500 K": 0.987, "600 K": 1.02}, "notes_on_the_results": {"cautions": ["In this cell, some interpolated modes away from Γ are imaginary, and are left out."]}}, "dielectric_response": {"method": "Perturbation theory in r²SCAN+rVV10 by our DFT code, on a shifted 2×2×2 mesh, with the ions' part from the harmonic modes at Γ. One soft mode can dominate that part in a cell.", "known_error": "These weren't themselves checked against measurements. In 356 oxide cells both constants were a median 2% above those of a method in VASP, whose static constant erred by about 25% against measured oxides. That one was 1.6 to 1.8 times too high for five of nine films with much La or Zr, and only 0.4 to 0.6 of the four highest measured constants, those of Nb₂O₅, SrTa₂O₆, LaLuO₃ and a bismuth borate.", "electronic_dielectric_constant": 2.58, "static_dielectric_constant": 6.16, "mean_born_charges_e": {"B": 2.11, "O": -1.79, "Si": 3.38, "Zr": 4.46}}, "run_times": ["r²SCAN+rVV10 relaxation, perturbation theory with a field and Allen–Feldman sums in our DFT code (101 atoms): 469 s on 16 vCPUs (AMD EPYC)."]}